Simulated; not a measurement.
{"formula": "AmMg2H6", "space_group": "P4/mmm", "property": "relaxed structure and formation energy", "method": {"name": "r²SCAN", "program": "dft", "known_error": "On compounds of Pa to Cm in our tests, with or without rVV10, it missed over 50 measured formation enthalpies by 0.07 to 0.08 eV per atom and 147 volumes by 2.2% on average."}, "notes": ["DFT took every step of the relaxation. No distortion of lower symmetry was looked for, except any that an order of spins or orbitals brings, so the crystal may be unstable against one.", "The values with spin–orbit coupling rest on a further run, with no atom moved and the spins started along c. All the others leave it out. With Pa to Cm we haven't tested the coupling's effect on the formation energy against measurement, and it can differ much between functionals and between programs.", "The hull is built from a list of measured and predicted phases of these elements, in the same method. Most of those were relaxed by a learned potential and then loosely by DFT, which in a few left the potential's cell as it was.", "In our tests the cohesive energies of Th to Cm missed by up to 1 eV per atom.", "The density takes Am's mass number as 243.", "The formation energy leaves out zero-point energy, which matters with so much hydrogen.", "A label such as H1 counts that element's sites, in the structure's order.", "Our list of phases has no other structure of this formula, so none was compared.", "Nearly all the compounds of Am from which the hull is built are copies of like elements' compounds, so a missing competing phase is likelier than usual.", "A partly filled 5f shell has several states in r²SCAN, and a calculation can end in one that is up to 0.1 eV per atom above the lowest, with another gap and another ranking of the magnetic orders. In our tests, r²SCAN's volumes for metals with moments on americium ran from 4 to 15% too large. In our tests against measurement, r²SCAN bound trivalent americium too weakly, by about 0.8 eV for each Am atom, and tetravalent by 0.4. So it can make americium divalent where it really isn't.", "The moments on americium are the spins alone, without the orbital moment. In trivalent americium, the usual kind, the orbital moment cancels the spin, so americium may really have no moment.", "Americium has no stable isotope, so this crystal is radioactive.", "r²SCAN can give a metal moments that are too large, or that the real one lacks, and can choose the wrong order."], "caution": "Some of these results are doubtful; see the notes after them.", "structure": {"cell": {"a": 3.68, "c": 8.007}, "sites": [["Am", "1a", 0, 0, 0], ["Mg", "2h", 0.5, 0.5, 0.2753], ["H", "1c", 0.5, 0.5, 0], ["H", "1d", 0.5, 0.5, 0.5], ["H", "4i", 0, 0.5, 0.2046]], "relaxed_in": "r²SCAN", "before_relaxation": {"source": "a guess, made by putting other elements into another crystal's structure, with its cell estimated from like compounds, by learned potentials and a fit to DFT's volumes", "space_group": "P4/mmm", "cell": {"a": 3.701, "c": 7.913}, "sites": [["Am", "1a", 0, 0, 0], ["Mg", "2h", 0.5, 0.5, 0.2737], ["H", "1c", 0.5, 0.5, 0], ["H", "1d", 0.5, 0.5, 0.5], ["H", "4i", 0, 0.5, 0.208]]}}, "values": {"formation_energy_eV_per_atom": -0.378, "energy_above_hull_meV_per_atom": 0, "cohesive_energy_eV_per_atom": 2.57, "band_gap_eV": 0.0, "states_at_fermi_level_per_eV_per_atom": 0.03, "unenhanced_sommerfeld_coefficient_mJ_per_K2_per_mol_of_atoms": 0.07, "density_g_per_cm3": 4.56, "volume_Å3_per_atom": 12.05, "magnetic_order": "antiferromagnetic", "kind_of_order_is_decided_in_this_method": false, "net_moment_μB_per_formula_unit": 0.0, "formation_energy_with_spin_orbit_eV_per_atom": -0.37, "band_gap_with_spin_orbit_eV": 0.0, "states_at_fermi_level_with_spin_orbit_per_eV_per_atom": 0.04, "dimensions_of_bonding": 3, "is_polar": false, "nearest_neighbours_Å": {"Mg–H": 1.8, "Am–H": 2.46}, "neighbours": {"Am": "12 H (8 at 2.46 and 4 at 2.60 Å) [AmH₁₂ cuboctahedron]", "Mg": "6 H (1 at 1.80, 4 at 1.93 and 1 at 2.20 Å) [MgH₆ octahedron, uneven bonds, angles 73 to 107°]", "H1": "2 Mg at 2.20 Å (180° apart) and 4 Am at 2.60 Å", "H2": "2 Mg at 1.80 Å (180° apart)", "H3": "2 Mg at 1.93 Å (146° apart) and 2 Am at 2.46 Å"}, "shortest_distances_of_other_pairs_Å": {"Am–Mg": 3.41, "Mg–Mg": 3.6, "Am–Am": 3.68}, "lowest_mixture_of_other_formulas": [{"formula": "Am4Mg3H14", "space_group": "P-62m", "share_of_atoms": 0.583, "formation_energy_eV_per_atom": -0.455, "structure_is_by_analogy": true}, {"formula": "MgH2", "space_group": "P4_2/mnm", "share_of_atoms": 0.417, "formation_energy_eV_per_atom": -0.265, "structure_is_from": "the Materials Project"}], "energy_above_that_mixture_meV_per_atom": -2}, "notes_on_the_results": {"notes": ["The states at the Fermi level are averaged over about 0.1 eV. Its bands overlap so little that this average may be what gives it most of them, so they and the Sommerfeld coefficient are only rough.", "Through its 12 H, Am shares faces with 4 Am and 8 Mg, and corners with 4 Am. Through its 6 H, Mg shares faces with 4 Am, and corners with 6 Mg (Mg–H–Mg 146 to 180°).", "The formation energy is relative to distorted double hcp Am (antiferromagnetic in r²SCAN, unlike the real metal), hcp Mg and H₂ molecules.", "The relaxed crystal is itself among the listed phases, one built by analogy with a form of EuMg₂H₆.", "The magnetic order is undecided, since the lowest states are too close to rank with confidence.", "It has no gap, as the valence and conduction bands overlap, by at least 0.11 eV. DFT can miss strong correlation in the 5f bands of americium, so the real states at the Fermi level may be quite different.", "With spin–orbit coupling it has no gap, as the valence and conduction bands overlap by at least 0.04 eV. Without it there is none, as they overlap by at least 0.11 eV. The two overlaps come from different k-points, so a change in them needn't all be the coupling's.", "Its bands, in r²SCAN, touch or overlap only slightly, and that functional can close a real gap."]}, "run_times": {"relaxation_and_ground_state": ["r²SCAN single point, 8 runs (spin-polarised): from 11 s (9 atoms, 72 k-points) to 27 s (18 atoms, 196 k-points, light settings) on 4 vCPUs (Intel Xeon), summing to 2.7 min.", "r²SCAN single point, 4 runs (spin-polarised, light settings): from 5 s (18 atoms, 150 k-points) to 31 s (36 atoms, 98 k-points) on 16 vCPUs, summing to 55 s.", "r²SCAN relaxation, 5 runs (spin-polarised): from 9 s (9 atoms, 768 k-points, 2 steps) to 27 s (9 atoms, 384 k-points, 6 steps) on 16 vCPUs, summing to 93 s.", "r²SCAN single point with band energies, 4 runs (18 atoms, 392 k-points, spin-polarised): from 8 s (bands at 13 k-points) to 21 s (bands at 348 k-points) on 16 vCPUs, summing to 54 s.", "r²SCAN single point with density of states (18 atoms, 98 k-points, 784-point k-mesh for the density of states, spin-polarised): 6 s on 16 vCPUs (AMD EPYC).", "r²SCAN+SOC single point with density of states (18 atoms, 98 k-points, 784-point k-mesh for the density of states): 46 s on 16 vCPUs (AMD EPYC).", "r²SCAN+SOC single point with band energies (18 atoms, 98 k-points, bands at 12 k-points): 1.8 min on 16 vCPUs (Intel Xeon).", "Together these used 1.8 vCPU-hours."]}}